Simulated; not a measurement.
{"material": "amorphous La₆₄Mg₂₉Si₇ oxide", "nominal_atomic_percent": {"La": 26.78, "Mg": 12.13, "O": 58.16, "Si": 2.93}, "how_its_cells_were_made": "The learned potential PET-MAD-S 1.6 cooled 6 melts of about 100 atoms (starting temperature 3700 to 4100 K) at 81 to 90 K/ps, with its pressure corrected to DFT's, to 45% of their starting temperature, and then to 300 K in a few ps. VASP, in r²SCAN+rVV10 without spin, then relaxed each glass's atoms and volume at 0 K. Springs kept the hot anions from pairing. So fast a quench leaves more disorder than a real glass has, and the composition may really crystallise or unmix.", "cell": "Number 6 of 6. One cell's values scatter about the glass's.", "atoms_in_the_cell": {"La": 28, "Mg": 12, "O": 60, "Si": 3}, "structure": {"method": "A learned potential's quench, last relaxed in r²SCAN+rVV10 by our DFT code.", "cubic_cell_side_angstrom": 11.719, "positions_angstrom": {"La": [[6.26, 0.59, 4.84], [9.39, 1.75, 6.71], [2.14, 0.45, 0.49], [1.26, 3.65, 1.66], [3.32, 8.13, 0.19], [9.75, 9.36, 0.68], [9.56, 9.57, 8.52], [6.78, 11.07, 10.76], [10.34, 1.09, 10.64], [0.06, 7.84, 6.1], [7.37, 4.01, 4.45], [4.92, 4.95, 1.12], [10.34, 5.15, 7.85], [0.8, 7.08, 2.69], [0.11, 6.38, 10.68], [9.84, 1.85, 2.41], [6.75, 7.25, 10.46], [9.16, 5.14, 1.06], [4.58, 6.36, 4.58], [3.2, 7.52, 8.3], [1.48, 1.16, 4.47], [9.66, 10.32, 4.42], [7.29, 6.87, 6.95], [7.93, 3.67, 10.05], [1.85, 4.86, 5.94], [1.82, 10.86, 8.81], [0.95, 2.42, 8.38], [6.84, 7.88, 2.46]], "Mg": [[7.44, 11.04, 2.15], [6.13, 9.13, 5.11], [3.87, 10.38, 2.99], [5.28, 4.32, 7.89], [10.68, 4.19, 4.61], [4.21, 2.05, 10.21], [5.41, 9.69, 7.93], [3.96, 2.68, 3.6], [3.43, 9.09, 5.51], [3.59, 11.62, 6.23], [11.53, 11.42, 6.71], [0.49, 9.28, 10.91]], "O": [[8.32, 1.71, 4.4], [0.12, 1.81, 0.79], [5.77, 4.95, 6.08], [2.61, 1.84, 2.43], [9.21, 2.86, 0.2], [2.79, 6.2, 10.37], [9.65, 7.44, 7.19], [7.33, 10.17, 3.89], [7.28, 9.63, 0.78], [2.5, 7.28, 5.69], [3.02, 10.18, 1.25], [3.15, 4.38, 4.07], [11.22, 8.67, 3.95], [3.69, 3.78, 10.98], [7.12, 7.44, 4.78], [9.09, 4.27, 6.04], [1.21, 4.14, 10.1], [9.63, 5.5, 10.19], [4.84, 8.47, 9.77], [3.31, 9.82, 7.41], [0.38, 11.13, 11.0], [6.97, 5.02, 11.68], [0.13, 5.77, 4.71], [7.17, 0.91, 1.02], [2.75, 10.74, 4.58], [2.5, 1.2, 9.86], [11.11, 0.41, 4.92], [5.16, 7.97, 6.64], [4.76, 1.12, 0.12], [10.57, 8.41, 10.34], [6.59, 5.51, 8.83], [11.25, 0.62, 8.44], [1.77, 0.65, 6.84], [7.29, 8.92, 8.64], [0.73, 6.15, 7.8], [8.84, 7.41, 1.4], [9.05, 10.82, 10.63], [0.14, 9.69, 7.45], [11.55, 5.45, 1.14], [0.1, 3.35, 6.39], [5.43, 7.21, 0.65], [9.46, 11.19, 2.21], [5.52, 2.64, 2.36], [6.15, 5.52, 3.0], [9.98, 2.98, 8.76], [5.35, 11.71, 2.54], [5.58, 2.64, 8.92], [5.51, 11.72, 8.71], [6.95, 1.66, 6.91], [3.3, 4.51, 8.37], [9.24, 4.16, 3.15], [9.37, 11.07, 6.65], [0.64, 8.14, 0.7], [2.89, 6.28, 1.77], [0.04, 2.94, 3.44], [4.12, 1.54, 5.15], [4.64, 8.7, 3.81], [5.42, 10.66, 6.09], [1.96, 8.74, 9.86], [7.71, 1.22, 9.4]], "Si": [[6.41, 1.32, 8.4], [2.77, 4.64, 9.95], [5.64, 1.24, 1.49]]}}, "density": {"method": "The volume that VASP's r²SCAN+rVV10 gave after the learned potential's quench.", "known_error": "It was 4% from the measured density (root mean square) in 45 oxide glasses and dense films.", "g_per_cm3": 5.39}, "thermal_conductivity": {"method": "Calculated by the harmonic theory of Allen and Feldman, in r²SCAN+rVV10 without spin, by our plane-wave PAW DFT code. That relaxed the cell's atoms again at its volume, to 0.003 eV/Å, and found its force constants by perturbation theory, at 500 eV and Γ. They were interpolated to 4×4×4 wavevectors, with the long-ranged forces of the Born charges. A mode's diffusivity sums its couplings to the others by the heat flux, and we gave that sum's delta function a Gaussian's standard deviation of 0.89 meV, which is four spacings of the lower half of the modes. The modes have Bose–Einstein statistics, and the structure is frozen at every temperature. Anharmonicity, the long free paths of sound waves, any electrons' heat and a film's interfaces are left out.", "known_error": "It usually reads low, and it failed its check on films. For about 55 bulk oxide glasses at room temperature, it gave a median 0.8 of the measured value, and 0.65 to 1.1 for eight in ten. About a quarter of those were measured as diffusivities, which we multiplied by our own heat capacities. For 19 oxide and nitride films the median was 0.8 too, but that range was 0.5 to 1.6, and it predicted the changes between one laboratory's films no better than assuming none. In–Zn and In–Ga–Zn oxides read 0.45 to 0.75, and no oxide of Hf or Zr could be checked. Other temperatures are nearly unchecked, and the cold values can be much lower still, as Si₃N₄'s was at 100 K.", "cautions": ["Some of these results are doubtful; see the notes after them."], "at_300_k_w_per_m_k": 0.761, "along_x_y_and_z_at_300_k_w_per_m_k": [0.737, 0.774, 0.772], "by_temperature_w_per_m_k": {"100 K": 0.422, "150 K": 0.564, "200 K": 0.658, "250 K": 0.72, "300 K": 0.761, "400 K": 0.809, "500 K": 0.835, "600 K": 0.85}, "notes_on_the_results": {"cautions": ["In this cell, some interpolated modes away from Γ are imaginary, and are left out."]}}, "dielectric_response": {"method": "Perturbation theory in r²SCAN+rVV10 by our DFT code, on a shifted 2×2×2 mesh, with the ions' part from the harmonic modes at Γ. One soft mode can dominate that part in a cell.", "known_error": "These weren't themselves checked against measurements. In 356 oxide cells both constants were a median 2% above those of a method in VASP, whose static constant erred by about 25% against measured oxides. That one was 1.6 to 1.8 times too high for five of nine films with much La or Zr, and only 0.4 to 0.6 of the four highest measured constants, those of Nb₂O₅, SrTa₂O₆, LaLuO₃ and a bismuth borate.", "electronic_dielectric_constant": 3.88, "static_dielectric_constant": 27.8, "mean_born_charges_e": {"La": 3.99, "Mg": 1.98, "O": -2.41, "Si": 3.04}}, "run_times": ["r²SCAN+rVV10 relaxation, perturbation theory with a field and Allen–Feldman sums in our DFT code (103 atoms): 809 s on 16 vCPUs (AMD EPYC)."]}